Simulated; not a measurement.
{"formula": "HfCoCuIn", "space_group": "F-43m", "property": "altermagnetism and spin splitting", "method": {"name": "r²SCAN", "program": "dft", "known_error": "Its classing of a given order agreed with a second analysis for all 137 antiferromagnets in our tests, so it is as sure as the calculated order and structure."}, "notes": ["In the calculated order, spins are opposed in half of the Co–Co pairs at 4.47 Å and in all at 6.32 Å. The real crystal's pattern can be another.", "The values leave out spin–orbit coupling.", "The remaining notes are on the crystal's structure and ground state.", "r²SCAN puts the magnetic metals Cr, Fe and Co too low in energy beside many of their compounds, so one that has been made can seem unstable, most of all where that element is among its competing phases.", "r²SCAN can give a metal moments that are too large, or that the real one lacks, and can choose the wrong order."], "caution": "The crystal's structure or ground state is in some doubt; see the notes after the results.", "values": {"is_altermagnet": false, "largest_spin_moment_within_a_sphere_μB": 1.53}, "structure": {"cell": {"a": 6.318}, "sites": [["Hf", "4a", 0, 0, 0], ["Co", "4c", 0.25, 0.25, 0.25], ["Cu", "4d", 0.75, 0.75, 0.75], ["In", "4b", 0.5, 0.5, 0.5]], "relaxed_in": "r²SCAN", "starting_structure": "a calculated one from the Open Quantum Materials Database"}, "ground_state": {"method": "r²SCAN", "program": "dft", "energy_above_hull_meV_per_atom": 39, "magnetic_order": "antiferromagnetic"}, "notes_on_the_results": {"notes": ["It isn't an altermagnet, since a translation takes one spin's atoms to the other's, which makes the two spins' bands the same at every k-point. None of the orders that were searched is one.", "The remaining notes are on the crystal's structure and ground state.", "In its magnetic order, a distortion strains the crystal by up to 0.3% and shifts atoms by up to 0.01 Å, which is averaged out in the structure that is given."]}}